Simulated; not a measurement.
{"formula": "MgCd3Te4", "space_group": "P-43m", "property": "phonon-limited carrier mobility", "of": {"carriers": "electrons"}, "method": {"name": "Iterated Boltzmann equation with all phonons and electron–phonon matrix elements in PBEsol at the structure given, dipoles and quadrupoles included, on bands that our own script fitted to HSE06's, with spin–orbit coupling in the bands but not in the permittivities", "program": "ABINIT 10.8.3, and our DFT code for HSE06's bands", "known_error": "It leaves out defects, dopants and two-phonon scattering, and in our tests on ten mobilities it gave 0.7 to 3.2 times the measured value, and typically 1.7 times."}, "notes": ["The mobility is the ordered model's. Order can split the bands' edges, and scattering by disorder is left out, so the disordered alloy's may be several times lower.", "The remaining notes are on the crystal's structure and ground state.", "The gap in r²SCAN+rVV10 is typically 20 to 30% too narrow, by our tests.", "With spin–orbit coupling a gap in r²SCAN+rVV10 is usually too narrow, so it needn't be nearer the real one than the gap without."], "caution": "Some of these results are doubtful; see the notes after them.", "values": {"drift_mobility_300K_cm2_per_V_s": 800, "weighted_mobility_300K_cm2_per_V_s": 36, "diffusion_coefficient_300K_cm2_per_s": 21, "momentum_relaxation_time_300K_fs": 61, "acoustic_branches_share_of_resistance_to_nearest_5_percent": 0, "conductivity_mass_300K_in_electron_masses": 0.13, "density_of_states_mass_of_all_valleys_300K_in_electron_masses": 0.13, "effective_density_of_states_300K_1e19_per_cm3": 0.11, "modelled_seebeck_coefficient_at_1e18_per_cm3_300K_microvolt_per_K": -220, "modelled_highest_power_factor_300K_microwatt_per_cm_K2": 7.2, "electronic_permittivity": 6.5, "static_permittivity": 9.3, "highest_phonon_energy_meV": 32}, "structure": {"cell": {"a": 6.496}, "sites": [["Mg", "1a", 0, 0, 0], ["Cd", "3c", 0, 0.5, 0.5], ["Te", "4e", 0.2472, 0.2472, 0.2472]], "relaxed_in": "r²SCAN+rVV10", "starting_structure": "an ordered model of a disordered alloy, made by putting other elements into a structure from the Materials Project or the Crystallography Open Database and relaxing it with the learned potential PET-OMat"}, "ground_state": {"method": "r²SCAN+rVV10", "program": "our DFT code", "energy_above_hull_meV_per_atom": 2, "magnetic_order": "none"}, "notes_on_the_results": {"notes": ["The electrons lie in one valley at Γ.", "The permittivities are PBEsol's, with its gap widened by 0.93 eV, as much as HSE06 widens it between PBEsol's edges. 1/ε∞ − 1/ε₀, together with the polar phonons' energy, sets how strongly those of long wavelength scatter. At shorter wavelengths the scattering keeps more of PBEsol's own screening.", "The Seebeck coefficient and the power factor are from a model with these carriers alone, in which the conductivity is a power of the energy, fitted to the Boltzmann equation's solution. The power factor is the highest within the doping that the model covers, at about 3 × 10¹⁸ per cm³. The model leaves out scattering by dopants, screening by their carriers, and phonon drag. In our tests on 19 samples of seven crystals, within the doping that it covers, the model gave 0.3 to 1.4 times the measured Seebeck coefficients, and typically 0.8 times. It gave 1.2 to 6 times four measured power factors.", "With PBEsol's own bands (conductivity mass 0.093 mₑ) and electronic permittivity (7.7), the mobility would be about 2.2 times as high. With a third as many wavevectors for the carriers, the mobility is 11% higher, so a finer mesh would probably lower it further.", "PBEsol's direct gap at the edge is only 0.77 eV, so it mixes the valence and conduction states too much, which tends to make the mobility too high."]}, "run_times": {"this_property": ["ABINIT, PBEsol search for band valleys with its ground state (8 atoms, bands with spin–orbit coupling): 39 min on 32 vCPUs (AMD EPYC).", "ABINIT, PBEsol DFPT electron–phonon coupling with its ground state and iterative Boltzmann mobilities (8 atoms, 3×3×3 q-mesh, k-meshes up to 78×78×78 near the band edge, bands with spin–orbit coupling): 2.3 h on 60 vCPUs (Intel Xeon)."]}}